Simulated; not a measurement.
{"series": "Binding of NH₂OH, to give Mn(II) with n × hydroxylamine, at a net charge of +2", "what_changes": "the number of ligands, n", "about": "These values are gathered from the members' own records, and the series may have further members that aren't given here. A pair of members is compared in the methods that have both. The methods disagree on it if two put it in opposite orders, each by more than any stated margin, and it's otherwise too close to tell if one is within that margin. Signs are counted likewise. A percentage is null where the mean size is within the margin. Agreement between methods doesn't show that they're right.", "quantities": [{"quantity": "log₁₀ K of binding, with 12 outer waters", "methods_and_checks": ["Single points in def2-TZVPD and SMD water, with any CCSD(T) in a local approximation (DLPNO) and near its basis limit, on B3LYP-D4's structures and vibrations of the lowest forms that a learned potential proposed, at 25 °C. Any CCSD(T) has ωB97M-V's outer waters. All methods share their arrangements, which scatter by about 6 kJ/mol a solute, so small differences between members may be chance. Against 553 binding constants that were measured, or follow from measured constants, ωB97M-V's values with 12 outer waters were 2.5 powers of ten off on average (50% of their mean size), with a mean error of +1.8. The other methods' average misses were: PBE0-D3(BJ) 3.3, r²SCAN-D4 2.9, CCSD(T) 2.5 (on 131). Between like-charged cases that differ only in the ion or the ligand, the 2741 changes were off by 67% of their measured mean size, and 92% of the 1754 of a power of ten or more had the right sign. Within one oxidation state, the 2708 changes were off by 67% of their measured mean size, and 92% of the 1736 of a power of ten or more had the right sign. The check of ωB97M-V, whose marks were 2 powers of ten, 50% and 85%, was missed."], "members": [{"member": "n = 1", "note": "[Mn(H₂O)₆]²⁺ + NH₂OH ⇌ [Mn(NH₂OH)(H₂O)₅]²⁺ + H₂O.", "ωB97M-V": 1.8, "PBE0-D3(BJ)": 3.2, "r²SCAN-D4": 2.9}, {"member": "n = 2", "note": "[Mn(NH₂OH)(H₂O)₅]²⁺ + NH₂OH ⇌ [Mn(NH₂OH)₂(H₂O)₄]²⁺ + H₂O.", "ωB97M-V": 1.2, "PBE0-D3(BJ)": 0.4, "r²SCAN-D4": 0.6}], "agreement": {"margin": 0.5, "all methods": {"on_each_member's_sign": {"agree": 1, "disagree": 0, "too_close_to_tell": 1}, "on_each_pair's_order": {"agree": 1, "disagree": 0}}, "PBE0-D3(BJ) against ωB97M-V": {"on_each_member's_sign": {"agree": 1, "disagree": 0, "too_close_to_tell": 1}, "on_each_pair's_order": {"agree": 1, "disagree": 0}, "mean_difference": 0.3, "mean_absolute_difference_as_percent_of_the_mean_size": 73.3, "mean_absolute_difference_in_changes_between_members_as_percent_of_their_mean_size": 366.7}, "r²SCAN-D4 against ωB97M-V": {"on_each_member's_sign": {"agree": 2, "disagree": 0}, "on_each_pair's_order": {"agree": 1, "disagree": 0}, "mean_difference": 0.25, "mean_absolute_difference_as_percent_of_the_mean_size": 56.7, "mean_absolute_difference_in_changes_between_members_as_percent_of_their_mean_size": 283.3}}}, {"quantity": "log₁₀ K of binding, with no outer waters", "methods_and_checks": ["Single points in def2-TZVPD and SMD water, with any CCSD(T) in a local approximation (DLPNO) and near its basis limit, on B3LYP-D4's structures and vibrations of the lowest forms that a learned potential proposed, at 25 °C. Each species' form was chosen by ωB97M-V, allowing for outer waters, and so needn't be its lowest without them, or in another method. Against 553 binding constants that were measured, or follow from measured constants, ωB97M-V's values with no outer waters were 9.3 powers of ten off on average (185% of their mean size), with a mean error of +9.3. The other methods' average misses were: PBE0-D3(BJ) 10.0, r²SCAN-D4 10.1, LC-ωPBE-D3(BJ) 10.4, CCSD(T) 9.1 (on 188). Between like-charged cases that differ only in the ion or the ligand, the 2741 changes were off by 121% of their measured mean size, and 93% of the 1754 of a power of ten or more had the right sign. Within one oxidation state, the 2708 changes were off by 120% of their measured mean size, and 93% of the 1736 of a power of ten or more had the right sign. The check of ωB97M-V, whose marks were 2 powers of ten, 50% and 85%, was missed."], "members": [{"member": "n = 1", "note": "[Mn(H₂O)₆]²⁺ + NH₂OH ⇌ [Mn(NH₂OH)(H₂O)₅]²⁺ + H₂O.", "ωB97M-V": 0.2, "PBE0-D3(BJ)": 1.1, "r²SCAN-D4": 1.3, "LC-ωPBE-D3(BJ)": 0.9}, {"member": "n = 2", "note": "[Mn(NH₂OH)(H₂O)₅]²⁺ + NH₂OH ⇌ [Mn(NH₂OH)₂(H₂O)₄]²⁺ + H₂O.", "ωB97M-V": 1.6, "PBE0-D3(BJ)": 2.4, "r²SCAN-D4": 2.1, "LC-ωPBE-D3(BJ)": 2.3}], "agreement": {"margin": 0.5, "all methods": {"on_each_member's_sign": {"agree": 1, "disagree": 0, "too_close_to_tell": 1}, "on_each_pair's_order": {"agree": 1, "disagree": 0}}, "PBE0-D3(BJ) against ωB97M-V": {"on_each_member's_sign": {"agree": 1, "disagree": 0, "too_close_to_tell": 1}, "on_each_pair's_order": {"agree": 1, "disagree": 0}, "mean_difference": 0.85, "mean_absolute_difference_as_percent_of_the_mean_size": 94.4, "mean_absolute_difference_in_changes_between_members_as_percent_of_their_mean_size": 7.1}, "r²SCAN-D4 against ωB97M-V": {"on_each_member's_sign": {"agree": 1, "disagree": 0, "too_close_to_tell": 1}, "on_each_pair's_order": {"agree": 1, "disagree": 0}, "mean_difference": 0.8, "mean_absolute_difference_as_percent_of_the_mean_size": 88.9, "mean_absolute_difference_in_changes_between_members_as_percent_of_their_mean_size": 42.9}, "LC-ωPBE-D3(BJ) against ωB97M-V": {"on_each_member's_sign": {"agree": 1, "disagree": 0, "too_close_to_tell": 1}, "on_each_pair's_order": {"agree": 1, "disagree": 0}, "mean_difference": 0.7, "mean_absolute_difference_as_percent_of_the_mean_size": 77.8, "mean_absolute_difference_in_changes_between_members_as_percent_of_their_mean_size": 0.0}}}, {"quantity": "the product's shortest bond from the centre to that ligand, in Å", "methods_and_checks": ["B3LYP-D4 in C-PCM water, with no outer waters. Each species' form was chosen by ωB97M-V, allowing for outer waters, and so needn't be its lowest without them, or in another method."], "members": [{"member": "n = 1", "note": "In [Mn(NH₂OH)(H₂O)₅]²⁺.", "B3LYP-D4": 2.097}, {"member": "n = 2", "note": "In [Mn(NH₂OH)₂(H₂O)₄]²⁺.", "B3LYP-D4": 2.155}]}]}